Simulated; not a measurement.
{"material": "Ti₃Pd₅ on SiGe(001)", "family": "metallic compounds on silicon and germanium", "design": {"semiconductor": "SiGe", "face": "(001)", "contact": "Ti3Pd5"}, "name": "Ti₃Pd₅ on SiGe(001)", "semiconductor": "SiGe", "semiconductor_face": "(001)", "contact": "Ti3Pd5", "contact_structure": "relaxed from COD 1522190", "contact_space_group": "P4/mmm", "spin": "none, so any magnetic order is left out", "terminating_element": null, "segregated_element": null, "method": "Periodic cells of alternating semiconductor and contact, each with two interfaces and its own orientation of the contact, which takes the strain. The learned potential PET-MAD chose each cell's endings and arrangement. Our DFT code then relaxed all but the semiconductor's middle in r²SCAN (PAW, 480 eV). A barrier joins r²SCAN's Fermi level to the bulk's HSE06 band edges through the electrostatic potential in that middle, with spin–orbit coupling in the valence edge. It and the interface energy are means of the cell's two interfaces. The interface energy is against the bulk semiconductor and the strained contact, whose strain energy is the learned potential's, at the chemical potentials given, which are in the middle of any range that is left free, and against the pure element for any added atoms. That with no reservoir has each cell at the potentials that favour it least, of those that the two crystals allow. A relaxation has settled once its forces are under 0.12 eV/Å and the next step promises under 0.03 eV, or once they are under 0.35 eV/Å and two steps have gained under 0.03 eV.", "check_against_measurements": {"summary": "This method failed its comparison with measurements on such contacts. Against published barriers of 12 compound contacts on Si and Ge, half of them sputtered nitrides and most with one reading, it was 0.30 eV off (root mean square). The difference between two contacts was 0.36 eV off, which is worse than the 0.26 eV of predicting none, and had the right sign in only 7 of 18 pairs that differ by 0.2 eV or more. Three of the nitrides, including the worst miss, had an amorphous layer at the interface, which the calculation lacks, but it fails without them too. SiGe and interface energies are unchecked. So these values are this method's, and aren't known to be a real contact's.", "properties": {}}, "notes": ["every interface is clean and at 0 K; the search lets the outer 3 to 4 Å of each crystal mix, which for a reactive metal can take up most or all of the contact, as that may be only 11 Å thick", "the search is short and can miss the lowest arrangement, and the barriers have no image lowering or band bending", "the k-mesh is shifted to leave out the zone's centre, so states at a band's very edge aren't sampled; a negative barrier means that the Fermi level lies in the band, and its size is rough", "VASP supplied the band edges' small steps from the k-mesh to the true extrema, and the spin–orbit shift", "SiGe is an ordered crystal, which stands for the alloy with equal parts"], "caution": "Some of these results are doubtful; see the notes after them.", "electron_barrier_eV": 0.72, "hole_barrier_eV": 0.31, "hse06_band_gap_eV": 1.03, "interface_energy_J_per_m2": 0.09, "interface_energy_with_no_reservoir_J_per_m2": 0.88, "values_are": "means over the cells", "cells_without_a_result": 0, "barrier_standard_error_eV": 0.1, "barrier_standard_error_is": "from the 0.14 eV by which such a contact's cells usually scatter", "chemical_potentials_against_the_elements_eV": {"Si": 0.01, "Ge": 0.01, "Ti": -0.86, "Pd": -0.51}, "cells": [{"contact_face": "(001)", "contact_strains_percent": [-5.4, -5.4], "area_angstrom2": 76.9, "formula": "Ge46Pd81Si50Ti40", "electron_barrier_eV": 0.78, "hole_barrier_eV": 0.25, "interface_energy_J_per_m2": 0.12, "k_mesh": [4, 4, 1], "largest_force_eV_per_angstrom": 0.073, "relaxation_settled": true, "thickest_mixed_layer_angstrom": 4.4, "contact_atoms": 121, "contact_atoms_over_3.6_angstrom_from_the_semiconductors": 70, "structure_from_the_learned_potential": {"lattice_angstrom": [[3.921, 7.841, 0.0], [-7.841, 3.921, 0.0], [-5.767, -1.818, 49.546]], "species": ["Ti", "Ti", "Ti", "Ti", "Ti", "Ti", "Ti", "Ti", "Pd", "Pd", "Pd", "Pd", "Pd", "Pd", "Pd", "Pd", "Si", "Si", "Si", "Pd", "Si", "Si", "Ge", "Pd", "Pd", "Pd", "Pd", "Pd", "Pd", "Ge", "Pd", "Ge", "Ge", "Ge", "Ge", "Si", "Si", "Si", "Si", "Si", "Ge", "Ge", "Ge", "Ge", "Ge", "Si", "Si", "Si", "Si", "Si", "Ge", "Ge", "Ge", "Ge", "Ge", "Si", "Si", "Si", "Si", "Si", "Ge", "Ge", "Ge", "Ge", "Ge", "Si", "Si", "Si", "Si", "Si", "Ge", "Ge", "Ge", "Ge", "Ge", "Si", "Si", "Si", "Si", "Si", "Ge", "Ge", "Ge", "Ge", "Ge", "Si", "Si", "Si", "Si", "Si", "Ge", "Ge", "Ge", "Ge", "Ge", "Si", "Si", "Si", "Si", "Si", "Ge", "Ge", "Ge", "Ge", "Ge", "Si", "Si", "Si", "Si", "Si", "Pd", "Pd", "Pd", "Si", "Pd", "Ge", "Pd", "Pd", "Ge", "Ge", "Pd", "Pd", "Ge", "Ge", "Pd", "Pd", "Pd", "Si", "Pd", "Si", "Pd", "Pd", "Si", "Pd", "Si", "Pd", "Pd", "Ti", "Ti", "Ti", "Ti", "Ti", "Ti", "Ti", "Ti", "Pd", "Pd", "Pd", "Pd", "Pd", "Pd", "Pd", "Pd", "Ti", "Ti", "Ti", "Ti", "Ti", "Ti", "Ti", "Ti", "Pd", "Pd", "Pd", "Pd", "Pd", "Pd", "Pd", "Pd", "Pd", "Pd", "Pd", "Pd", "Pd", "Pd", "Pd", "Pd", "Ti", "Ti", "Ti", "Ti", "Ti", "Ti", "Ti", "Ti", "Pd", "Pd", "Pd", "Pd", "Pd", "Pd", "Pd", "Pd", "Pd", "Pd", "Pd", "Pd", "Pd", "Pd", "Pd", "Pd", "Ti", "Ti", "Ti", "Ti", "Ti", "Ti", "Ti", "Ti", "Pd", "Pd", "Pd", "Pd", "Pd", "Pd", "Pd", "Pd"], "cartesian_positions_angstrom": [[-3.058, 4.973, -16.368], [-2.136, 1.986, -16.298], [-1.08, 8.789, -16.349], [-3.65, 7.85, -16.109], [-6.185, 4.118, -16.086], [2.887, 7.111, -16.15], [1.004, 2.964, -16.124], [0.089, 6.044, -15.935], [-4.185, 2.993, -14.811], [-1.127, 3.82, -14.764], [-5.029, 5.96, -14.404], [-2.18, 6.39, -14.414], [2.296, 4.887, -14.791], [-3.08, 10.235, -14.287], [0.925, 8.296, -14.318], [0.073, 1.228, -13.956], [-1.436, 8.535, -13.769], [0.975, 3.494, -13.316], [2.608, 6.878, -13.342], [0.214, 5.842, -13.096], [-2.365, 2.51, -13.171], [-5.703, 3.858, -12.886], [-3.463, 7.116, -12.303], [-3.384, 4.552, -12.57], [2.178, 8.599, -11.739], [-5.882, 5.983, -11.61], [-2.313, 9.429, -11.632], [-0.72, 3.475, -11.649], [2.663, 4.903, -11.974], [-0.234, 7.956, -11.52], [-3.741, 2.484, -10.55], [-0.087, 5.661, -10.45], [-4.095, 10.624, -10.357], [-3.8, 4.989, -10.176], [-0.014, 1.489, -10.102], [-1.782, 9.906, -9.227], [1.886, 5.918, -9.071], [-2.086, 2.008, -8.984], [-5.766, 5.82, -9.012], [-1.939, 5.858, -8.961], [-1.974, 7.933, -7.742], [-5.826, 7.855, -7.692], [1.855, 7.851, -7.609], [-5.885, 3.873, -7.608], [-1.899, 3.931, -7.54], [-0.077, 7.85, -6.241], [-3.911, 3.916, -6.227], [-3.89, 7.859, -6.278], [-0.047, -0.007, -6.264], [0.075, 3.915, -6.233], [-3.921, 1.96, -4.852], [-3.921, 5.881, -4.852], [-3.921, 9.802, -4.852], [0.0, 1.96, -4.852], [0.0, 5.881, -4.852], [1.96, 5.881, -3.465], [-1.96, 1.96, -3.465], [-1.96, 5.881, -3.465], [-1.96, 9.802, -3.465], [-5.881, 5.881, -3.465], [1.96, 7.841, -2.079], [-1.96, 3.921, -2.079], [-1.96, 7.841, -2.079], [-5.881, 3.921, -2.079], [1.96, 3.921, -2.079], [-3.921, 7.841, -0.693], [0.0, 0.0, -0.693], [0.0, 3.921, -0.693], [0.0, 7.841, -0.693], [-3.921, 3.921, -0.693], [-3.921, 9.802, 0.693], [0.0, 1.96, 0.693], [0.0, 5.881, 0.693], [-3.921, 1.96, 0.693], [-3.921, 5.881, 0.693], [-1.96, 5.881, 2.079], [-1.96, 9.802, 2.079], [-5.881, 5.881, 2.079], [1.96, 5.881, 2.079], [-1.96, 1.96, 2.079], [-1.96, 7.841, 3.465], [-5.881, 3.921, 3.465], [1.96, 3.921, 3.465], [1.96, 7.841, 3.465], [-1.96, 3.921, 3.465], [0.0, 3.921, 4.852], [0.0, 7.841, 4.852], [-3.921, 3.921, 4.852], [-3.921, 7.841, 4.852], [0.0, 0.0, 4.852], [-0.075, 5.877, 6.258], [-3.891, 1.954, 6.191], [-3.893, 5.889, 6.287], [-3.986, 9.789, 6.247], [0.099, 1.965, 6.239], [-1.899, 1.957, 7.53], [-1.954, 9.808, 7.533], [1.849, 5.797, 7.657], [-5.808, 5.94, 7.739], [-1.98, 5.91, 7.77], [1.903, 7.832, 8.888], [-5.888, 3.878, 8.932], [-1.895, 3.837, 9.005], [-1.965, 7.983, 9.058], [1.92, 3.935, 9.243], [-4.012, 11.293, 10.214], [-3.793, 3.082, 10.284], [0.104, 8.545, 10.313], [-3.965, 8.827, 10.367], [-0.08, 3.308, 10.515], [-5.778, 3.751, 11.454], [-1.948, 8.386, 11.672], [-0.361, 1.293, 11.862], [-2.49, 2.494, 12.179], [-4.264, 10.198, 12.458], [-1.653, 6.099, 12.501], [-0.541, 3.953, 12.706], [0.8, 8.046, 12.648], [-4.523, 5.438, 12.792], [1.802, 4.725, 13.103], [-4.436, 2.832, 13.712], [-3.754, 7.596, 13.816], [-6.729, 3.984, 13.868], [-1.264, 8.359, 14.155], [-6.437, 6.482, 14.391], [-1.816, 2.064, 14.466], [0.066, 6.003, 14.515], [2.39, 7.231, 14.436], [-2.681, 4.916, 14.582], [-0.616, 3.832, 15.604], [-2.64, 9.98, 15.716], [2.395, 4.984, 15.762], [-4.449, 6.331, 15.824], [0.924, 8.039, 16.206], [-3.659, 2.908, 15.959], [0.004, 0.816, 16.072], [-1.938, 7.154, 16.184], [0.089, 5.695, 17.327], [1.24, 3.059, 17.331], [3.068, 6.838, 17.557], [-2.82, 4.902, 17.412], [-5.574, 4.217, 17.282], [-1.791, 2.108, 17.575], [-3.792, 8.105, 17.695], [-0.943, 9.104, 17.691], [-0.895, 4.003, 19.275], [0.325, 1.22, 19.015], [-4.745, 6.085, 19.261], [-3.82, 3.294, 19.308], [0.946, 7.66, 19.0], [1.885, 4.914, 19.262], [-2.662, 10.322, 19.218], [-1.79, 6.79, 19.026], [0.055, 6.037, 20.935], [1.078, 3.024, 20.893], [-3.712, 8.106, 20.693], [-2.787, 5.129, 20.906], [-1.896, 1.943, 20.659], [3.004, 7.05, 20.69], [-5.739, 4.188, 21.006], [-0.861, 8.937, 20.742], [-0.927, 3.923, 22.147], [0.002, 1.077, 22.287], [-4.687, 6.202, 22.265], [-3.745, 3.017, 22.145], [1.059, 7.992, 22.311], [2.134, 5.081, 22.128], [-2.845, 10.003, 22.167], [-1.868, 7.135, 22.334], [0.101, 5.896, 23.962], [1.07, 3.162, 23.964], [-3.868, 8.168, 24.049], [-2.782, 4.976, 23.98], [-1.888, 2.193, 24.058], [3.023, 6.924, 24.035], [-5.678, 4.077, 23.951], [-0.904, 9.148, 24.047], [-0.874, 4.086, 25.588], [0.141, 1.112, 25.265], [-4.765, 6.058, 25.289], [-3.778, 3.128, 25.608], [1.037, 7.982, 25.307], [2.001, 5.066, 25.594], [-2.828, 10.016, 25.566], [-1.862, 7.05, 25.271], [-0.014, 6.175, 26.935], [1.113, 2.962, 26.826], [-3.81, 7.95, 26.808], [-2.841, 5.198, 26.911], [-1.756, 1.984, 26.811], [2.989, 7.112, 26.846], [-5.72, 4.154, 26.929], [-0.865, 8.938, 26.905], [-0.84, 3.98, 28.608], [0.108, 1.143, 28.753], [-4.838, 6.179, 28.722], [-3.598, 3.038, 28.58], [1.176, 8.099, 28.739], [2.005, 5.065, 28.551], [-2.95, 9.967, 28.563], [-2.026, 7.168, 28.742], [0.033, 6.1, 29.866], [1.077, 3.159, 30.153], [-3.962, 8.166, 30.19], [-2.843, 5.055, 29.918], [-1.737, 2.095, 30.324], [3.043, 6.966, 30.134], [-5.666, 3.989, 29.889], [-0.91, 9.106, 29.987], [-1.03, 4.336, 31.663], [0.447, 0.968, 31.647], [-4.714, 5.899, 31.578], [-3.715, 3.14, 31.892], [0.842, 8.001, 31.62], [1.655, 5.242, 31.826], [-2.611, 10.069, 31.889], [-1.958, 7.129, 31.595]]}, "structure_relaxed_in_r2scan": {"lattice_angstrom": [[3.921, 7.841, 0.0], [-7.841, 3.921, 0.0], [-5.783, -1.9, 49.431]], "species": ["Ti", "Ti", "Ti", "Ti", "Ti", "Ti", "Ti", "Ti", "Pd", "Pd", "Pd", "Pd", "Pd", "Pd", "Pd", "Pd", "Si", "Si", "Si", "Pd", "Si", "Si", "Ge", "Pd", "Pd", "Pd", "Pd", "Pd", "Pd", "Ge", "Pd", "Ge", "Ge", "Ge", "Ge", "Si", "Si", "Si", "Si", "Si", "Ge", "Ge", "Ge", "Ge", "Ge", "Si", "Si", "Si", "Si", "Si", "Ge", "Ge", "Ge", "Ge", "Ge", "Si", "Si", "Si", "Si", "Si", "Ge", "Ge", "Ge", "Ge", "Ge", "Si", "Si", "Si", "Si", "Si", "Ge", "Ge", "Ge", "Ge", "Ge", "Si", "Si", "Si", "Si", "Si", "Ge", "Ge", "Ge", "Ge", "Ge", "Si", "Si", "Si", "Si", "Si", "Ge", "Ge", "Ge", "Ge", "Ge", "Si", "Si", "Si", "Si", "Si", "Ge", "Ge", "Ge", "Ge", "Ge", "Si", "Si", "Si", "Si", "Si", "Pd", "Pd", "Pd", "Si", "Pd", "Ge", "Pd", "Pd", "Ge", "Ge", "Pd", "Pd", "Ge", "Ge", "Pd", "Pd", "Pd", "Si", "Pd", "Si", "Pd", "Pd", "Si", "Pd", "Si", "Pd", "Pd", "Ti", "Ti", "Ti", "Ti", "Ti", "Ti", "Ti", "Ti", "Pd", "Pd", "Pd", "Pd", "Pd", "Pd", "Pd", "Pd", "Ti", "Ti", "Ti", "Ti", "Ti", "Ti", "Ti", "Ti", "Pd", "Pd", "Pd", "Pd", "Pd", "Pd", "Pd", "Pd", "Pd", "Pd", "Pd", "Pd", "Pd", "Pd", "Pd", "Pd", "Ti", "Ti", "Ti", "Ti", "Ti", "Ti", "Ti", "Ti", "Pd", "Pd", "Pd", "Pd", "Pd", "Pd", "Pd", "Pd", "Pd", "Pd", "Pd", "Pd", "Pd", "Pd", "Pd", "Pd", "Ti", "Ti", "Ti", "Ti", "Ti", "Ti", "Ti", "Ti", "Pd", "Pd", "Pd", "Pd", "Pd", "Pd", "Pd", "Pd"], "cartesian_positions_angstrom": [[-3.002, 4.969, -16.335], [-2.224, 2.031, -16.304], [-1.048, 8.894, -16.342], [-3.577, 7.953, -16.15], [-6.228, 4.155, -16.046], [2.926, 7.158, -16.162], [0.827, 3.065, -16.103], [0.119, 6.091, -15.94], [-4.192, 3.069, -14.745], [-1.212, 3.866, -14.69], [-5.014, 5.965, -14.537], [-2.152, 6.461, -14.405], [2.294, 4.883, -14.855], [-3.062, 10.303, -14.24], [0.914, 8.378, -14.34], [0.061, 1.292, -13.99], [-1.437, 8.596, -13.759], [1.032, 3.525, -13.327], [2.565, 6.909, -13.471], [0.254, 5.896, -13.077], [-2.417, 2.556, -13.074], [-5.706, 4.01, -12.91], [-3.433, 7.166, -12.315], [-3.369, 4.644, -12.536], [2.146, 8.548, -11.786], [-5.853, 6.067, -11.578], [-2.295, 9.474, -11.614], [-0.645, 3.444, -11.679], [2.751, 4.99, -12.08], [-0.259, 7.953, -11.436], [-3.698, 2.498, -10.558], [-0.091, 5.641, -10.432], [-4.113, 10.621, -10.375], [-3.814, 4.996, -10.143], [-0.034, 1.444, -10.123], [-1.718, 9.884, -9.204], [1.889, 5.914, -9.04], [-2.078, 2.0, -8.947], [-5.796, 5.816, -8.992], [-1.946, 5.855, -8.936], [-1.962, 7.931, -7.728], [-5.836, 7.85, -7.681], [1.866, 7.847, -7.592], [-5.886, 3.854, -7.606], [-1.908, 3.919, -7.525], [-0.068, 7.846, -6.227], [-3.916, 3.912, -6.216], [-3.893, 7.857, -6.271], [-0.04, -0.009, -6.249], [0.069, 3.913, -6.222], [-3.921, 1.96, -4.852], [-3.921, 5.881, -4.852], [-3.921, 9.802, -4.852], [0.0, 1.96, -4.852], [0.0, 5.881, -4.852], [1.96, 5.881, -3.465], [-1.96, 1.96, -3.465], [-1.96, 5.881, -3.465], [-1.96, 9.802, -3.465], [-5.881, 5.881, -3.465], [1.96, 7.841, -2.079], [-1.96, 3.921, -2.079], [-1.96, 7.841, -2.079], [-5.881, 3.921, -2.079], [1.96, 3.921, -2.079], [-3.921, 7.841, -0.693], [0.0, 0.0, -0.693], [0.0, 3.921, -0.693], [0.0, 7.841, -0.693], [-3.921, 3.921, -0.693], [-3.921, 9.802, 0.693], [0.0, 1.96, 0.693], [0.0, 5.881, 0.693], [-3.921, 1.96, 0.693], [-3.921, 5.881, 0.693], [-1.96, 5.881, 2.079], [-1.96, 9.802, 2.079], [-5.881, 5.881, 2.079], [1.96, 5.881, 2.079], [-1.96, 1.96, 2.079], [-1.96, 7.841, 3.465], [-5.881, 3.921, 3.465], [1.96, 3.921, 3.465], [1.96, 7.841, 3.465], [-1.96, 3.921, 3.465], [0.0, 3.921, 4.852], [0.0, 7.841, 4.852], [-3.921, 3.921, 4.852], [-3.921, 7.841, 4.852], [0.0, 0.0, 4.852], [-0.066, 5.874, 6.259], [-3.938, 1.944, 6.212], [-3.896, 5.892, 6.273], [-3.969, 9.787, 6.254], [0.065, 1.957, 6.232], [-1.936, 1.929, 7.516], [-1.981, 9.738, 7.611], [1.875, 5.806, 7.637], [-5.828, 5.91, 7.699], [-1.984, 5.876, 7.754], [1.889, 7.812, 8.894], [-5.931, 3.858, 8.934], [-1.96, 3.809, 8.986], [-2.045, 7.893, 9.141], [1.876, 3.917, 9.18], [-4.019, 11.632, 10.256], [-3.833, 3.025, 10.277], [0.113, 8.487, 10.348], [-4.094, 8.292, 10.689], [-0.128, 3.376, 10.479], [-5.694, 3.923, 11.475], [-1.892, 8.309, 11.727], [-0.223, 1.479, 11.938], [-2.518, 2.359, 12.12], [-4.247, 10.237, 12.174], [-2.195, 5.953, 12.466], [-0.693, 4.069, 12.649], [0.845, 7.908, 12.76], [-4.732, 6.206, 12.161], [1.526, 5.243, 13.021], [-4.399, 2.77, 13.702], [-3.756, 7.93, 13.859], [-6.507, 4.166, 13.842], [-1.256, 8.338, 14.161], [-6.418, 6.788, 14.166], [-1.725, 2.071, 14.362], [-0.338, 5.905, 14.601], [2.826, 7.335, 14.413], [-3.177, 5.132, 14.704], [-0.66, 3.744, 15.716], [-2.78, 10.179, 15.751], [2.25, 5.261, 15.65], [-4.562, 6.751, 15.818], [1.001, 7.916, 15.971], [-3.41, 2.931, 15.868], [0.19, 1.062, 16.012], [-2.101, 7.338, 16.231], [0.082, 5.785, 17.299], [1.306, 3.191, 17.388], [3.047, 7.045, 17.488], [-2.572, 4.961, 17.331], [-5.302, 4.412, 17.017], [-1.719, 2.054, 17.6], [-3.828, 8.36, 17.804], [-0.809, 9.15, 17.475], [-0.871, 4.096, 19.28], [0.481, 1.3, 18.922], [-4.618, 6.057, 19.166], [-3.706, 3.318, 19.18], [0.878, 7.78, 18.992], [1.848, 5.011, 19.252], [-2.534, 10.473, 18.81], [-1.834, 6.901, 19.062], [0.045, 6.089, 20.89], [1.114, 3.046, 20.835], [-3.783, 8.111, 20.758], [-2.784, 5.113, 20.872], [-1.8, 2.023, 20.632], [3.127, 7.042, 20.574], [-5.73, 4.132, 20.852], [-0.935, 9.049, 20.613], [-0.87, 3.989, 22.145], [0.094, 1.095, 22.204], [-4.72, 6.139, 22.16], [-3.723, 3.026, 22.04], [1.1, 8.041, 22.056], [2.082, 5.141, 22.058], [-2.83, 10.024, 22.158], [-1.878, 7.151, 22.23], [0.125, 6.045, 23.918], [1.134, 3.177, 23.914], [-3.914, 8.111, 23.959], [-2.811, 5.017, 23.92], [-1.887, 2.108, 23.971], [2.948, 6.994, 23.96], [-5.606, 4.087, 23.912], [-0.779, 9.07, 23.966], [-0.858, 4.101, 25.352], [0.176, 1.133, 25.184], [-4.764, 6.068, 25.364], [-3.753, 3.117, 25.535], [1.077, 8.004, 25.459], [2.02, 5.102, 25.528], [-2.81, 10.016, 25.31], [-1.874, 7.066, 25.216], [-0.042, 6.108, 26.855], [1.074, 3.032, 26.758], [-3.786, 8.052, 26.745], [-2.804, 5.163, 26.829], [-1.67, 2.072, 26.749], [3.143, 7.095, 26.783], [-5.75, 4.102, 26.852], [-0.948, 8.972, 26.816], [-0.825, 3.998, 28.617], [0.13, 1.157, 28.716], [-4.825, 6.172, 28.6], [-3.634, 3.028, 28.48], [1.169, 8.065, 28.584], [2.025, 5.1, 28.517], [-2.913, 9.958, 28.646], [-2.002, 7.158, 28.666], [0.052, 6.126, 29.81], [1.095, 3.161, 30.107], [-3.954, 8.108, 30.102], [-2.835, 5.058, 29.808], [-1.756, 2.091, 30.166], [3.017, 7.015, 30.081], [-5.649, 4.036, 29.792], [-0.831, 9.045, 29.917], [-1.048, 4.304, 31.536], [0.474, 0.959, 31.58], [-4.678, 5.867, 31.494], [-3.735, 3.093, 31.734], [0.842, 8.074, 31.745], [1.602, 5.314, 31.72], [-2.594, 10.067, 31.625], [-1.943, 7.114, 31.489]]}}, {"contact_face": "(001)", "contact_strains_percent": [6.3, -5.7], "area_angstrom2": 107.6, "formula": "Ge56Pd72Si63Ti31", "electron_barrier_eV": 0.67, "hole_barrier_eV": 0.37, "interface_energy_J_per_m2": 0.05, "depth_of_the_deepest_atom_whose_bonding_differs_from_the_bulks_angstrom": 4.1, "k_mesh": [4, 2, 1], "largest_force_eV_per_angstrom": 0.043, "relaxation_settled": true, "thickest_mixed_layer_angstrom": 4.6, "contact_atoms": 103, "contact_atoms_over_3.6_angstrom_from_the_semiconductors": 42, "structure_from_the_learned_potential": {"lattice_angstrom": [[3.921, 7.841, 0.0], [-11.762, 3.921, 0.0], [5.353, 0.757, 37.402]], "species": ["Ti", "Ti", "Ti", "Ti", "Ti", "Ti", "Ti", "Ti", "Ti", "Ti", "Pd", "Pd", "Pd", "Pd", "Pd", "Pd", "Si", "Pd", "Pd", "Pd", "Si", "Si", "Pd", "Si", "Si", "Pd", "Pd", "Pd", "Pd", "Si", "Ge", "Ge", "Pd", "Pd", "Pd", "Pd", "Pd", "Pd", "Ge", "Pd", "Ge", "Ge", "Ge", "Ge", "Pd", "Si", "Si", "Si", "Si", "Si", "Si", "Si", "Ge", "Ge", "Ge", "Ge", "Ge", "Ge", "Ge", "Si", "Si", "Si", "Si", "Si", "Si", "Si", "Ge", "Ge", "Ge", "Ge", "Ge", "Ge", "Ge", "Si", "Si", "Si", "Si", "Si", "Si", "Si", "Ge", "Ge", "Ge", "Ge", "Ge", "Ge", "Ge", "Si", "Si", "Si", "Si", "Si", "Si", "Si", "Ge", "Ge", "Ge", "Ge", "Ge", "Ge", "Ge", "Si", "Si", "Si", "Si", "Si", "Si", "Si", "Ge", "Ge", "Ge", "Ge", "Ge", "Ge", "Ge", "Si", "Si", "Si", "Si", "Si", "Si", "Si", "Ge", "Ge", "Ge", "Ge", "Ge", "Ge", "Ge", "Si", "Si", "Si", "Si", "Si", "Si", "Si", "Ge", "Ge", "Ge", "Ge", "Ge", "Ge", "Ge", "Ti", "Pd", "Pd", "Pd", "Si", "Pd", "Si", "Pd", "Si", "Pd", "Pd", "Pd", "Pd", "Pd", "Si", "Si", "Si", "Pd", "Si", "Pd", "Pd", "Pd", "Pd", "Si", "Pd", "Pd", "Pd", "Pd", "Pd", "Ti", "Ti", "Ti", "Ti", "Ti", "Ti", "Ti", "Ti", "Ti", "Ti", "Pd", "Pd", "Pd", "Pd", "Pd", "Pd", "Pd", "Pd", "Pd", "Pd", "Ti", "Ti", "Ti", "Ti", "Ti", "Ti", "Ti", "Ti", "Ti", "Ti", "Pd", "Pd", "Pd", "Pd", "Pd", "Pd", "Pd", "Pd", "Pd", "Pd", "Pd", "Pd", "Pd", "Pd", "Pd", "Pd", "Pd", "Pd", "Pd", "Pd"], "cartesian_positions_angstrom": [[-2.418, 2.92, -15.782], [-3.486, 6.047, -15.817], [2.745, 7.765, -15.716], [-0.28, 6.766, -15.71], [-4.573, 9.094, -15.662], [-7.606, 8.405, -15.592], [-9.649, 4.469, -15.588], [-6.718, 5.279, -15.56], [0.74, 3.835, -15.503], [-5.448, 2.106, -15.368], [-6.694, 10.394, -14.201], [-1.597, 4.854, -14.223], [2.245, 5.838, -14.17], [-4.497, 4.265, -14.224], [-2.374, 7.779, -14.198], [-5.262, 7.026, -14.13], [-8.859, 6.688, -14.103], [-7.706, 3.052, -13.981], [-0.715, 2.05, -14.042], [0.711, 8.438, -13.926], [-2.801, 2.976, -13.007], [0.108, 6.061, -13.05], [-10.057, 5.021, -12.893], [3.419, 7.728, -12.864], [-5.312, 8.989, -12.766], [1.011, 3.815, -12.68], [-7.087, 5.462, -12.656], [-7.676, 8.173, -12.585], [-5.356, 2.11, -12.513], [-8.374, 3.788, -11.748], [-4.866, 4.505, -11.808], [-2.693, 7.836, -11.744], [-2.309, 5.346, -11.644], [-1.893, 1.331, -11.48], [2.2, 6.243, -11.396], [-6.63, 10.621, -11.369], [-4.97, 6.97, -11.283], [-0.339, 7.48, -11.208], [0.26, 2.368, -10.691], [-4.005, 9.647, -10.646], [-7.752, 6.375, -10.361], [0.09, 4.987, -10.395], [-4.097, 2.07, -10.228], [-7.828, 8.892, -10.051], [-4.008, 4.698, -9.54], [-1.93, 5.858, -9.226], [-1.895, 1.959, -9.116], [-9.761, 5.924, -9.063], [-5.756, 9.8, -9.049], [-5.839, 6.063, -8.969], [1.937, 5.828, -8.987], [-2.258, 9.817, -9.025], [-1.967, 3.919, -7.686], [-1.94, 7.813, -7.715], [-5.923, 3.953, -7.658], [-9.816, 3.938, -7.686], [1.971, 7.851, -7.67], [-9.819, 7.808, -7.561], [-5.808, 7.923, -7.518], [0.001, 0.001, -6.262], [-0.032, 3.92, -6.23], [-7.876, 3.943, -6.252], [-7.828, 7.85, -6.219], [0.002, 7.843, -6.278], [-3.941, 3.912, -6.276], [-3.836, 7.832, -6.221], [0.0, 1.96, -4.852], [0.0, 5.881, -4.852], [-7.841, 5.881, -4.852], [-7.841, 9.802, -4.852], [-3.921, 1.96, -4.852], [-3.921, 5.881, -4.852], [-3.921, 9.802, -4.852], [-5.881, 9.802, -3.465], [-9.802, 5.881, -3.465], [-5.881, 1.96, -3.465], [-5.881, 5.881, -3.465], [1.96, 5.881, -3.465], [-1.96, 1.96, -3.465], [-1.96, 5.881, -3.465], [-9.802, 3.921, -2.079], [1.96, 3.921, -2.079], [-5.881, 3.921, -2.079], [-5.881, 7.841, -2.079], [1.96, 7.841, -2.079], [-1.96, 3.921, -2.079], [-1.96, 7.841, -2.079], [-3.921, 7.841, -0.693], [-7.841, 3.921, -0.693], [0.0, 7.841, -0.693], [-3.921, 3.921, -0.693], [-7.841, 7.841, -0.693], [0.0, 0.0, -0.693], [0.0, 3.921, -0.693], [-3.921, 9.802, 0.693], [-7.841, 5.881, 0.693], [-3.921, 1.96, 0.693], [-3.921, 5.881, 0.693], [-7.841, 9.802, 0.693], [0.0, 1.96, 0.693], [0.0, 5.881, 0.693], [-1.96, 5.881, 2.079], [-5.881, 1.96, 2.079], [1.96, 5.881, 2.079], [-1.96, 1.96, 2.079], [-5.881, 5.881, 2.079], [-5.881, 9.802, 2.079], [-9.802, 5.881, 2.079], [-1.96, 7.841, 3.465], [-5.881, 3.921, 3.465], [1.96, 7.841, 3.465], [-1.96, 3.921, 3.465], [-5.881, 7.841, 3.465], [-9.802, 3.921, 3.465], [1.96, 3.921, 3.465], [0.0, 3.921, 4.852], [0.0, 7.841, 4.852], [-7.841, 7.841, 4.852], [0.0, 0.0, 4.852], [-3.921, 3.921, 4.852], [-3.921, 7.841, 4.852], [-7.841, 3.921, 4.852], [0.027, 5.904, 6.287], [-3.993, 1.946, 6.265], [-7.816, 9.782, 6.22], [-0.078, 1.975, 6.215], [-3.869, 5.874, 6.246], [-3.946, 9.788, 6.23], [-7.788, 5.889, 6.249], [-9.827, 5.987, 7.511], [-2.04, 1.905, 7.651], [-5.882, 9.684, 7.653], [-2.055, 9.755, 7.67], [2.038, 5.941, 7.635], [-5.793, 5.793, 7.689], [-1.949, 5.927, 7.717], [-9.779, 3.989, 8.74], [-2.084, 3.892, 8.997], [2.017, 3.965, 8.96], [2.42, 7.862, 9.064], [-6.191, 3.813, 9.128], [-2.174, 7.862, 9.156], [-5.838, 7.708, 9.171], [-4.316, 5.382, 10.19], [-6.135, 9.937, 10.441], [-8.203, 4.531, 10.496], [-11.306, 4.704, 10.507], [-0.21, 3.153, 10.474], [-7.9, 7.506, 10.504], [-3.966, 2.694, 10.653], [-3.98, 7.998, 10.856], [0.952, 7.045, 10.876], [-0.929, 8.414, 11.214], [-2.03, 1.352, 11.462], [1.517, 4.691, 11.306], [-5.896, 3.5, 11.801], [-2.292, 4.197, 11.562], [-9.668, 5.999, 11.861], [-4.332, 10.421, 11.942], [-7.946, 9.504, 11.924], [-6.042, 6.268, 11.883], [-2.69, 6.604, 12.381], [-0.45, 5.91, 12.604], [-5.837, 8.714, 13.14], [-0.057, 2.962, 12.966], [-10.644, 3.604, 13.05], [-4.484, 5.096, 13.23], [2.1, 6.868, 13.093], [-8.022, 4.689, 13.307], [-2.818, 9.061, 13.285], [-3.765, 2.442, 13.257], [-8.458, 7.521, 13.342], [-2.184, 4.378, 14.264], [1.039, 4.851, 14.527], [-1.438, 1.213, 14.241], [-6.484, 6.386, 14.617], [-0.527, 7.908, 14.222], [-3.748, 7.164, 14.73], [-4.635, 10.386, 14.694], [-10.028, 5.704, 14.714], [-5.68, 3.337, 14.748], [-7.876, 9.748, 14.746], [-2.199, 8.939, 16.066], [1.42, 7.115, 15.84], [-3.326, 2.157, 16.007], [-4.079, 5.004, 16.094], [-5.848, 8.543, 16.098], [-10.465, 3.56, 16.181], [-0.504, 3.149, 15.842], [-1.335, 6.081, 16.116], [-7.839, 4.669, 16.113], [-8.528, 7.48, 16.109], [-3.525, 7.253, 17.702], [0.912, 4.866, 17.53], [-0.285, 7.993, 17.612], [-5.466, 3.335, 17.689], [-6.4, 6.351, 17.639], [-7.868, 9.598, 17.668], [-1.015, 0.886, 17.339], [-2.232, 4.047, 17.629], [-4.425, 10.311, 17.66], [-9.83, 5.716, 17.67], [-2.255, 9.069, 18.931], [1.802, 6.895, 18.775], [-3.26, 2.123, 18.905], [-4.162, 5.181, 18.982], [-5.748, 8.515, 18.918], [-10.437, 3.56, 18.945], [-0.204, 2.888, 18.698], [-1.441, 6.087, 18.947], [-7.753, 4.629, 18.963], [-8.506, 7.45, 18.922], [-3.596, 7.357, 20.626], [0.8, 4.79, 20.387], [-0.238, 7.906, 20.51], [-5.54, 3.415, 20.447], [-6.315, 6.41, 20.534], [-7.895, 9.607, 20.422], [-0.937, 0.946, 20.425], [-2.052, 3.959, 20.592], [-4.356, 10.247, 20.486], [-9.968, 5.738, 20.512]]}, "structure_relaxed_in_r2scan": {"lattice_angstrom": [[3.921, 7.841, 0.0], [-11.762, 3.921, 0.0], [5.367, 0.768, 37.352]], "species": ["Ti", "Ti", "Ti", "Ti", "Ti", "Ti", "Ti", "Ti", "Ti", "Ti", "Pd", "Pd", "Pd", "Pd", "Pd", "Pd", "Si", "Pd", "Pd", "Pd", "Si", "Si", "Pd", "Si", "Si", "Pd", "Pd", "Pd", "Pd", "Si", "Ge", "Ge", "Pd", "Pd", "Pd", "Pd", "Pd", "Pd", "Ge", "Pd", "Ge", "Ge", "Ge", "Ge", "Pd", "Si", "Si", "Si", "Si", "Si", "Si", "Si", "Ge", "Ge", "Ge", "Ge", "Ge", "Ge", "Ge", "Si", "Si", "Si", "Si", "Si", "Si", "Si", "Ge", "Ge", "Ge", "Ge", "Ge", "Ge", "Ge", "Si", "Si", "Si", "Si", "Si", "Si", "Si", "Ge", "Ge", "Ge", "Ge", "Ge", "Ge", "Ge", "Si", "Si", "Si", "Si", "Si", "Si", "Si", "Ge", "Ge", "Ge", "Ge", "Ge", "Ge", "Ge", "Si", "Si", "Si", "Si", "Si", "Si", "Si", "Ge", "Ge", "Ge", "Ge", "Ge", "Ge", "Ge", "Si", "Si", "Si", "Si", "Si", "Si", "Si", "Ge", "Ge", "Ge", "Ge", "Ge", "Ge", "Ge", "Si", "Si", "Si", "Si", "Si", "Si", "Si", "Ge", "Ge", "Ge", "Ge", "Ge", "Ge", "Ge", "Ti", "Pd", "Pd", "Pd", "Si", "Pd", "Si", "Pd", "Si", "Pd", "Pd", "Pd", "Pd", "Pd", "Si", "Si", "Si", "Pd", "Si", "Pd", "Pd", "Pd", "Pd", "Si", "Pd", "Pd", "Pd", "Pd", "Pd", "Ti", "Ti", "Ti", "Ti", "Ti", "Ti", "Ti", "Ti", "Ti", "Ti", "Pd", "Pd", "Pd", "Pd", "Pd", "Pd", "Pd", "Pd", "Pd", "Pd", "Ti", "Ti", "Ti", "Ti", "Ti", "Ti", "Ti", "Ti", "Ti", "Ti", "Pd", "Pd", "Pd", "Pd", "Pd", "Pd", "Pd", "Pd", "Pd", "Pd", "Pd", "Pd", "Pd", "Pd", "Pd", "Pd", "Pd", "Pd", "Pd", "Pd"], "cartesian_positions_angstrom": [[-2.403, 2.905, -15.689], [-3.439, 5.999, -15.772], [2.665, 7.769, -15.623], [-0.281, 6.846, -15.682], [-4.571, 9.048, -15.637], [-7.507, 8.333, -15.618], [-9.748, 4.481, -15.586], [-6.671, 5.215, -15.545], [0.757, 3.865, -15.461], [-5.566, 2.15, -15.447], [-6.695, 10.33, -14.194], [-1.5, 4.911, -14.134], [2.416, 5.704, -14.144], [-4.399, 4.136, -14.202], [-2.432, 7.805, -14.246], [-5.253, 6.947, -14.122], [-8.848, 6.719, -14.037], [-7.86, 3.176, -14.132], [-0.652, 2.009, -13.968], [0.465, 8.895, -14.009], [-2.528, 3.172, -12.86], [0.31, 6.128, -13.195], [-9.941, 4.944, -12.914], [3.5, 7.712, -12.834], [-5.228, 8.953, -12.8], [1.048, 3.759, -12.624], [-7.084, 5.381, -12.682], [-7.584, 8.107, -12.505], [-5.787, 2.208, -12.537], [-8.25, 3.591, -11.803], [-4.768, 4.399, -11.778], [-2.819, 7.828, -11.837], [-2.34, 5.393, -11.547], [-1.923, 1.306, -11.499], [2.19, 6.255, -11.406], [-6.578, 10.57, -11.351], [-5.025, 6.839, -11.3], [-0.38, 7.565, -11.503], [0.188, 2.388, -10.642], [-4.034, 9.54, -10.51], [-7.739, 6.385, -10.382], [0.024, 5.101, -10.493], [-4.165, 2.066, -10.383], [-7.861, 8.915, -9.992], [-4.047, 4.653, -9.433], [-1.971, 5.82, -9.128], [-1.902, 1.948, -9.144], [-9.773, 5.911, -9.09], [-5.803, 9.816, -8.978], [-5.862, 6.066, -8.962], [1.854, 5.846, -8.983], [-2.229, 9.773, -8.993], [-1.975, 3.873, -7.664], [-1.945, 7.788, -7.687], [-5.919, 3.926, -7.645], [-9.826, 3.959, -7.671], [1.953, 7.858, -7.682], [-9.822, 7.8, -7.596], [-5.817, 7.913, -7.51], [-0.015, 0.007, -6.259], [-0.019, 3.911, -6.224], [-7.879, 3.946, -6.245], [-7.844, 7.847, -6.218], [0.004, 7.842, -6.264], [-3.948, 3.902, -6.247], [-3.85, 7.831, -6.206], [0.0, 1.96, -4.852], [0.0, 5.881, -4.852], [-7.841, 5.881, -4.852], [-7.841, 9.802, -4.852], [-3.921, 1.96, -4.852], [-3.921, 5.881, -4.852], [-3.921, 9.802, -4.852], [-5.881, 9.802, -3.465], [-9.802, 5.881, -3.465], [-5.881, 1.96, -3.465], [-5.881, 5.881, -3.465], [1.96, 5.881, -3.465], [-1.96, 1.96, -3.465], [-1.96, 5.881, -3.465], [-9.802, 3.921, -2.079], [1.96, 3.921, -2.079], [-5.881, 3.921, -2.079], [-5.881, 7.841, -2.079], [1.96, 7.841, -2.079], [-1.96, 3.921, -2.079], [-1.96, 7.841, -2.079], [-3.921, 7.841, -0.693], [-7.841, 3.921, -0.693], [0.0, 7.841, -0.693], [-3.921, 3.921, -0.693], [-7.841, 7.841, -0.693], [0.0, 0.0, -0.693], [0.0, 3.921, -0.693], [-3.921, 9.802, 0.693], [-7.841, 5.881, 0.693], [-3.921, 1.96, 0.693], [-3.921, 5.881, 0.693], [-7.841, 9.802, 0.693], [0.0, 1.96, 0.693], [0.0, 5.881, 0.693], [-1.96, 5.881, 2.079], [-5.881, 1.96, 2.079], [1.96, 5.881, 2.079], [-1.96, 1.96, 2.079], [-5.881, 5.881, 2.079], [-5.881, 9.802, 2.079], [-9.802, 5.881, 2.079], [-1.96, 7.841, 3.465], [-5.881, 3.921, 3.465], [1.96, 7.841, 3.465], [-1.96, 3.921, 3.465], [-5.881, 7.841, 3.465], [-9.802, 3.921, 3.465], [1.96, 3.921, 3.465], [0.0, 3.921, 4.852], [0.0, 7.841, 4.852], [-7.841, 7.841, 4.852], [0.0, 0.0, 4.852], [-3.921, 3.921, 4.852], [-3.921, 7.841, 4.852], [-7.841, 3.921, 4.852], [0.029, 5.9, 6.276], [-3.98, 1.946, 6.268], [-7.818, 9.775, 6.201], [-0.072, 1.974, 6.209], [-3.896, 5.878, 6.253], [-3.925, 9.792, 6.223], [-7.805, 5.889, 6.249], [-9.836, 5.952, 7.52], [-2.02, 1.871, 7.645], [-5.877, 9.677, 7.601], [-2.043, 9.773, 7.683], [2.042, 5.908, 7.613], [-5.826, 5.825, 7.702], [-1.955, 5.92, 7.702], [-9.84, 3.939, 8.739], [-2.069, 3.86, 8.973], [1.998, 3.941, 8.968], [2.451, 7.818, 9.033], [-6.23, 3.843, 9.139], [-2.122, 7.858, 9.154], [-5.859, 7.762, 9.16], [-4.288, 5.438, 10.163], [-6.128, 9.942, 10.549], [-8.267, 4.527, 10.513], [-11.302, 4.665, 10.557], [-0.169, 3.113, 10.494], [-7.908, 7.573, 10.533], [-3.911, 2.723, 10.675], [-3.951, 8.033, 10.832], [0.99, 7.073, 10.842], [-0.869, 8.462, 11.184], [-1.977, 1.37, 11.555], [1.489, 4.712, 11.327], [-5.875, 3.523, 11.729], [-2.192, 4.191, 11.502], [-9.693, 5.993, 11.901], [-4.274, 10.412, 11.942], [-7.964, 9.536, 11.972], [-6.043, 6.284, 11.809], [-2.741, 6.541, 12.306], [-0.471, 6.013, 12.616], [-5.813, 8.747, 13.156], [-0.043, 3.007, 13.009], [-10.814, 3.742, 13.201], [-4.549, 5.118, 13.255], [2.071, 6.893, 13.089], [-8.042, 4.664, 13.315], [-2.756, 9.052, 13.235], [-3.748, 2.518, 13.243], [-8.392, 7.491, 13.311], [-2.161, 4.467, 14.209], [1.029, 4.879, 14.495], [-1.398, 1.244, 14.246], [-6.46, 6.345, 14.596], [-0.47, 7.99, 14.228], [-3.741, 7.199, 14.676], [-4.63, 10.371, 14.702], [-9.995, 5.762, 14.73], [-5.726, 3.336, 14.733], [-7.89, 9.72, 14.744], [-2.19, 8.927, 16.032], [1.456, 7.148, 15.834], [-3.332, 2.171, 15.985], [-4.111, 5.006, 16.047], [-5.832, 8.536, 16.079], [-10.483, 3.597, 16.154], [-0.537, 3.195, 15.836], [-1.338, 6.086, 16.086], [-7.833, 4.674, 16.123], [-8.53, 7.499, 16.106], [-3.487, 7.249, 17.641], [0.886, 4.881, 17.498], [-0.24, 7.983, 17.605], [-5.457, 3.319, 17.681], [-6.428, 6.363, 17.643], [-7.814, 9.59, 17.678], [-1.016, 0.911, 17.351], [-2.266, 4.076, 17.614], [-4.45, 10.331, 17.672], [-9.845, 5.746, 17.679], [-2.246, 9.046, 18.904], [1.879, 6.833, 18.734], [-3.324, 2.142, 18.881], [-4.262, 5.232, 18.926], [-5.695, 8.486, 18.881], [-10.451, 3.576, 18.921], [-0.227, 2.93, 18.671], [-1.455, 6.11, 18.912], [-7.759, 4.647, 18.96], [-8.518, 7.497, 18.914], [-3.548, 7.326, 20.649], [0.799, 4.813, 20.356], [-0.128, 7.846, 20.461], [-5.578, 3.425, 20.42], [-6.376, 6.448, 20.564], [-7.788, 9.589, 20.464], [-0.953, 0.927, 20.348], [-2.168, 3.999, 20.493], [-4.332, 10.247, 20.464], [-9.989, 5.796, 20.459]]}}], "notes_on_the_results": {"notes": ["in all of its cells the two crystals have mixed, so the interface isn't abrupt: the barrier there is that of the mixed layer found, and not of the contact's own crystal and face, and the interface energy includes the heat of that reaction, as far as this thin cell and short search let it go", "the search could add or remove atoms at the chemical potentials given, as if from a reservoir, and the interface energy includes what that gained; had the two crystals been their only source, with pure elements left over, the same cells would give 0.88 J/m², or less if those elements reacted in turn"]}, "run_times": ["structure search with the learned potential PET-MAD, 2 runs (217 to 222 atoms): 808 to 1,031 s each on 16 vCPUs (AMD EPYC, Intel Xeon).", "r²SCAN relaxation in our DFT code, 2 runs (217 to 222 atoms): 819 to 833 s each on 60 vCPUs (AMD EPYC, Intel Xeon).", "r²SCAN single point in our DFT code (217 atoms): 756 s on 60 vCPUs (AMD EPYC).", "r²SCAN single point in our DFT code (222 atoms): 306 s on 60 vCPUs (Intel Xeon)."]}